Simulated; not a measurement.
{"formula": "LiH", "space_group": "Fm-3m", "property": "the cohesive energy, and the share of it that comes from correlation", "method": {"name": "AFQMC on cohesion, starting from the crystal as relaxed in r²SCAN", "program": "Our DFT code; VASP 6.6.1", "as_run": ["Our DFT code calculated the energy by auxiliary-field quantum Monte Carlo (AFQMC) for the structure that r²SCAN relaxed, in a supercell of 32 atoms at one k-point, with a basis made from PBEsol's orbitals. VASP carried it to the infinite crystal by the random-phase approximation (RPA) on Hartree–Fock orbitals."], "by_quantity": ["cohesive energy: AFQMC"], "in_general": "Auxiliary-field quantum Monte Carlo (AFQMC), without a constraint, in a supercell of up to 168 electrons, carried to the infinite crystal by Hartree–Fock and the random-phase approximation (RPA). It leaves out vibrations and spin–orbit coupling. Our DFT code does the random walk, with harder atomic datasets than a ground state's, at their own cutoff. VASP gives Hartree–Fock and the RPA. Our own scripts choose the supercells, extrapolate in the basis and the k-mesh, and add the parts.", "caveats": ["The error is judged from tests against measurements, the walk's noise and the supercell's shape."]}, "notes": ["Our DFT code calculated the energy by auxiliary-field quantum Monte Carlo (AFQMC) for the structure that r²SCAN relaxed, in a supercell of 32 atoms at one k-point, with a basis made from PBEsol's orbitals. VASP carried it to the infinite crystal by the random-phase approximation (RPA) on Hartree–Fock orbitals.", "The error is judged from tests against measurements, the walk's noise and the supercell's shape. Much of it cancels between two forms of one formula, whose corrections have differed by about 0.02 eV per atom in our runs. The walk had 104 orbitals, and was carried to a complete basis by walking with more for each electron in a cell of 8 atoms."], "caution": "Some of these results are doubtful; see the notes after them.", "structure": {"cell": {"a": 4.006}, "sites": [["Li", "4a", 0, 0, 0], ["H", "4b", 0.5, 0.5, 0.5]], "relaxed_in": "r²SCAN", "starting_structure": "a measured one, of the deuterated compound, from the Crystallography Open Database"}, "values": {"cohesive_energy_by_AFQMC_in_eV_per_atom": 2.48, "correction_by_AFQMC_to_the_cohesive_energy_in_eV_per_atom": 0.06, "share_of_the_cohesive_energy_that_comes_from_correlation_in_%": 28}, "notes_on_the_results": {"notes": ["Cohesive energy by AFQMC: 2.48 ± 0.06 eV per atom, from free atoms that are calculated in the same way, without zero-point motion.", "r²SCAN itself gives 2.42 eV per atom, so the correction by AFQMC is 0.06 ± 0.06.", "That correction is under twice its error, so it doesn't quite settle whether the two methods disagree.", "On the same structure, Hartree–Fock gives 1.78 eV per atom, and with the RPA's correlation on its orbitals it gives 2.29. The walk adds 0.19 to that, since the RPA overstates the free atoms' correlation more than the crystal's. So correlation gives 28 ± 1% of the cohesive energy."], "on_the_method": {"uncertainty_of_the_calculation": {"cohesive energy": "0.06 eV per atom"}}}, "run_times": {"this_calculation": ["Our DFT code, PBEsol ground state (2 atoms, 6×6×6 k-mesh): 1 s on 4 vCPUs (Intel Xeon).", "Our DFT code, free-projection AFQMC energy with its PBEsol orbitals, 4 runs (1 k-point): from 5 s (8 atoms, 8 correlated electrons, 26 orbitals, statistical error of 0.1 meV per atom) to 2.5 min (32 atoms, 32 correlated electrons, 104 orbitals, statistical error of 0.1 meV per atom) on 16 vCPUs (Intel Xeon), summing to 4.5 min."]}}